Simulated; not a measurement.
{"material": "amorphous Si₀.₈Ga₀.₂O₁.₉ on GaAs", "family": "amorphous insulators on silicon, germanium and other cubic channels", "design": {"channel": "GaAs", "host": "Si", "guest": "Ga", "share": 0.2, "nitrogen": 0}, "what": "one periodic stack of amorphous Si₀.₈Ga₀.₂O₁.₉ and GaAs(001), with two interfaces", "formula": "Ga58As40O107Si40", "method": "A stack is periodic, with two abrupt interfaces on GaAs(001), and has no native oxide, interlayer, hydrogen or fixed charge. Both of the channel's faces end in Ga. The insulator has just enough extra anions to take the electrons of the faces' cut bonds. The insulator was melted and quenched between the faces by the learned potential PET-MAD, with every mass set to 25 u, under restraints that keep the channel whole, its back bonds free of anions, the anions apart and the film unpolarised. Then r²SCAN relaxed it for up to about eight steps at one k-point, with the channel's inner planes held, and lined up the two sides by the potentials at their atoms. The insulator's edges are medians over 6 cells of the glass alone, which PET-MAD quenched and r²SCAN relaxed. They are from PBE0 with 1/ε∞ of exact exchange, in one snapshot of PET-MAD's zero-point and 300 K vibrations. The channel's edges are HSE06's at r²SCAN's lattice, with the valence edge raised as spin–orbit coupling raises r²SCAN's. The code is our DFT code, but for the channel's lattice and spin–orbit shift and the glass's ε∞, which are VASP's.", "check_against_measurements": {"summary": "This method failed its check, against internal photoemission from one group on 12 channels and photoemission from seven groups on silicon. Between channels, a change in the insulator's conduction edge over the channel's valence edge was 0.68 eV off (root mean square), where 0.5 was allowed and predicting no change gives 0.70. A change of insulator was 0.69 eV off for electrons, against 0.64, and 0.87 for holes, against 0.92. Without silica, both were about twice as far off as predicting no change. Against internal photoemission, the conduction edges of insulators other than silica lay 0.5 eV too low on silicon, on average, and 0.5 eV too high on germanium. Barriers for holes were 0.7 eV too high on average, and Al₂O₃'s and HfO₂'s on silicon 0.9 to 2.3 eV too high. Nine of the alloy channels weren't compared, SiGe among them. The channel's gap, which the barrier for electrons subtracts, is unchecked, as are the density, the permittivity and the bonds.", "properties": {}}, "caveats": ["The potential feels no long-range field, and it sets where the ions near the interface end up, and so the interface's dipole. Melting eight pairs again in r²SCAN moved their mean barriers by up to 0.7 eV, and the standard errors leave that out.", "A stack has a gap if r²SCAN gives it over 0.3 eV at its one k-point. The others are averaged in, and the mean is unsound if they are the majority.", "By our own rule, a cell is partly crystallised if its cations' strongest Bragg peak is over half a perfect crystal's. Glassy ones have 0.15 to 0.4 of it, and some lie between.", "The hybrid's gaps of these glasses can miss those of real films by about 2 eV either way. Silica's is 9.9 eV against a measured 8.9 (Afanas'ev and Stesmans, 2000)."], "this_stack": {"electron_barrier_ev": 2.98, "hole_barrier_ev": 4.006, "r2scan_gap_at_one_k_point_ev": 1.68}, "mean_of_all_stacks": {"electron_barrier_ev": 2.78, "hole_barrier_ev": 4.208, "percent_with_a_gap": 90.0}, "partly_crystallised": false, "strongest_bragg_peak_of_the_cations": 0.23, "mean_atom_of_the_channel_faces": {"bonds_to_insulator_anions": 1.938, "bonds_to_insulator_cations": 0.125, "bonds_along_the_face": 0.0, "share_with_under_four_bonds": 0.25}, "largest_force_left_ev_angstrom": 0.054, "quench_ps": 13.8, "structure_from_learned_potential": {"lattice_angstrom": [[11.336, 0.0, 0.0], [0.0, 11.336, 0.0], [0.0, 0.0, 34.288]], "sites_fractional": [["Ga", 0.978, 0.9419, 0.4239], ["Ga", 0.2631, 0.3023, 0.4125], ["Ga", 0.9781, 0.5092, 0.4156], ["Ga", 0.2906, 0.7839, 0.4158], ["Ga", 0.4852, 0.0072, 0.4075], ["Ga", 0.7099, 0.1938, 0.4055], ["Ga", 0.5048, 0.5007, 0.4053], ["Ga", 0.6905, 0.7058, 0.4025], ["As", 0.1113, 0.389, 0.3732], ["As", 0.3573, 0.1388, 0.3726], ["As", 0.1328, 0.8805, 0.3753], ["As", 0.373, 0.6324, 0.3708], ["As", 0.6302, 0.3656, 0.3702], ["As", 0.8811, 0.107, 0.3732], ["As", 0.6131, 0.8757, 0.3695], ["As", 0.8693, 0.634, 0.3717], ["Ga", 0.9949, 0.245, 0.3323], ["Ga", 0.2468, 0.0051, 0.3308], ["Ga", 0.0046, 0.7555, 0.3315], ["Ga", 0.2454, 0.5026, 0.331], ["Ga", 0.497, 0.2494, 0.3306], ["Ga", 0.7522, 0.9984, 0.3303], ["Ga", 0.4971, 0.7485, 0.3282], ["Ga", 0.7519, 0.4969, 0.3303], ["As", 0.125, 0.125, 0.2893], ["As", 0.375, 0.375, 0.2893], ["As", 0.125, 0.625, 0.2893], ["As", 0.375, 0.875, 0.2893], ["As", 0.625, 0.125, 0.2893], ["As", 0.875, 0.375, 0.2893], ["As", 0.625, 0.625, 0.2893], ["As", 0.875, 0.875, 0.2893], ["Ga", 0.0, 0.0, 0.248], ["Ga", 0.25, 0.25, 0.248], ["Ga", 0.0, 0.5, 0.248], ["Ga", 0.25, 0.75, 0.248], ["Ga", 0.5, 0.0, 0.248], ["Ga", 0.75, 0.25, 0.248], ["Ga", 0.5, 0.5, 0.248], ["Ga", 0.75, 0.75, 0.248], ["As", 0.125, 0.375, 0.2066], ["As", 0.375, 0.125, 0.2066], ["As", 0.125, 0.875, 0.2066], ["As", 0.375, 0.625, 0.2066], ["As", 0.625, 0.375, 0.2066], ["As", 0.875, 0.125, 0.2066], ["As", 0.625, 0.875, 0.2066], ["As", 0.875, 0.625, 0.2066], ["Ga", 0.0, 0.25, 0.1653], ["Ga", 0.25, 0.0, 0.1653], ["Ga", 0.0, 0.75, 0.1653], ["Ga", 0.25, 0.5, 0.1653], ["Ga", 0.5, 0.25, 0.1653], ["Ga", 0.75, 0.0, 0.1653], ["Ga", 0.5, 0.75, 0.1653], ["Ga", 0.75, 0.5, 0.1653], ["As", 0.125, 0.125, 0.124], ["As", 0.375, 0.375, 0.124], ["As", 0.125, 0.625, 0.124], ["As", 0.375, 0.875, 0.124], ["As", 0.625, 0.125, 0.124], ["As", 0.875, 0.375, 0.124], ["As", 0.625, 0.625, 0.124], ["As", 0.875, 0.875, 0.124], ["Ga", 0.0024, 0.0018, 0.0807], ["Ga", 0.2612, 0.2427, 0.0833], ["Ga", 0.9976, 0.5028, 0.0845], ["Ga", 0.2473, 0.7549, 0.0824], ["Ga", 0.5014, 0.0031, 0.0827], ["Ga", 0.7502, 0.2525, 0.083], ["Ga", 0.5037, 0.4977, 0.082], ["Ga", 0.7467, 0.7545, 0.0836], ["As", 0.1314, 0.3717, 0.0473], ["As", 0.3912, 0.1313, 0.0394], ["As", 0.1358, 0.8852, 0.0387], ["As", 0.3796, 0.6279, 0.0402], ["As", 0.6325, 0.3785, 0.0396], ["As", 0.8821, 0.141, 0.041], ["As", 0.6323, 0.8858, 0.0405], ["As", 0.8772, 0.6363, 0.0459], ["Ga", 0.9939, 0.2861, 0.0018], ["Ga", 0.2814, 0.9965, 0.997], ["Ga", 0.0047, 0.7556, 0.0031], ["Ga", 0.2119, 0.5312, 0.012], ["Ga", 0.5325, 0.2412, 0.9961], ["Ga", 0.7678, 0.0127, 0.0003], ["Ga", 0.4698, 0.7945, 0.0074], ["Ga", 0.7775, 0.4946, 0.0044], ["O", 0.8575, 0.2207, 0.5795], ["Ga", 0.3886, 0.3652, 0.4802], ["O", 0.181, 0.7593, 0.7359], ["O", 0.1441, 0.1626, 0.8927], ["Si", 0.2036, 0.0703, 0.8627], ["O", 0.1099, 0.9624, 0.8577], ["O", 0.9897, 0.756, 0.86], ["O", 0.5474, 0.8352, 0.7078], ["O", 0.1799, 0.0949, 0.49], ["Si", 0.7165, 0.2231, 0.5936], ["O", 0.7624, 0.7228, 0.6883], ["O", 0.7679, 0.9957, 0.9444], ["O", 0.4386, 0.2305, 0.8853], ["O", 0.2699, 0.3136, 0.9326], ["Si", 0.6547, 0.9874, 0.6424], ["O", 0.4887, 0.3289, 0.9552], ["O", 0.1108, 0.3875, 0.8442], ["Si", 0.6741, 0.0949, 0.9284], ["O", 0.8666, 0.3345, 0.5106], ["O", 0.6686, 0.0373, 0.5004], ["O", 0.8649, 0.4086, 0.4345], ["O", 0.7872, 0.6417, 0.8818], ["O", 0.0016, 0.1328, 0.7712], ["Si", 0.8882, 0.6622, 0.8489], ["O", 0.9483, 0.7249, 0.9523], ["O", 0.6895, 0.915, 0.8238], ["O", 0.1025, 0.188, 0.6373], ["O", 0.3684, 0.644, 0.7874], ["O", 0.6257, 0.2197, 0.5581], ["Si", 0.9951, 0.4286, 0.8701], ["Si", 0.1896, 0.765, 0.5467], ["O", 0.3921, 0.3964, 0.4262], ["Si", 0.0555, 0.8316, 0.6223], ["O", 0.7405, 0.3058, 0.8266], ["O", 0.6164, 0.6135, 0.7373], ["O", 0.5064, 0.7048, 0.6442], ["Si", 0.5543, 0.9897, 0.7186], ["Si", 0.2936, 0.0654, 0.6925], ["Si", 0.6624, 0.4684, 0.6344], ["O", 0.33, 0.0249, 0.8808], ["O", 0.8492, 0.9693, 0.4538], ["O", 0.2464, 0.6994, 0.4657], ["O", 0.3355, 0.8181, 0.6794], ["O", 0.7304, 0.8797, 0.6277], ["O", 0.5515, 0.0437, 0.911], ["Si", 0.8822, 0.0846, 0.7913], ["O", 0.3625, 0.6756, 0.9151], ["Ga", 0.557, 0.142, 0.5182], ["O", 0.1024, 0.5908, 0.7823], ["Si", 0.1954, 0.5168, 0.681], ["Si", 0.5612, 0.9577, 0.8079], ["O", 0.2274, 0.3103, 0.4701], ["O", 0.4814, 0.2482, 0.4894], ["O", 0.2733, 0.5824, 0.6487], ["Si", 0.2059, 0.8422, 0.6986], ["Ga", 0.4238, 0.5734, 0.6359], ["O", 0.7832, 0.5562, 0.9532], ["Si", 0.7209, 0.6488, 0.923], ["O", 0.4579, 0.7405, 0.4968], ["O", 0.162, 0.8005, 0.9083], ["O", 0.7124, 0.8178, 0.7559], ["O", 0.3789, 0.8824, 0.9784], ["O", 0.1379, 0.3193, 0.7637], ["O", 0.0152, 0.2434, 0.458], ["Si", 0.3526, 0.6462, 0.5002], ["O", 0.0597, 0.9739, 0.6137], ["Si", 0.8119, 0.2297, 0.8597], ["Ga", 0.2051, 0.2893, 0.8101], ["O", 0.5701, 0.0116, 0.7641], ["O", 0.0778, 0.5822, 0.699], ["O", 0.6863, 0.3885, 0.7563], ["O", 0.7734, 0.1586, 0.7704], ["O", 0.4261, 0.458, 0.8961], ["O", 0.9495, 0.9133, 0.9128], ["Si", 0.7939, 0.0675, 0.4824], ["O", 0.7332, 0.5833, 0.6203], ["O", 0.0467, 0.5788, 0.4576], ["O", 0.8847, 0.8898, 0.9915], ["O", 0.5126, 0.0608, 0.8358], ["O", 0.2372, 0.0926, 0.9588], ["O", 0.4933, 0.6434, 0.852], ["Si", 0.668, 0.7369, 0.7208], ["O", 0.9086, 0.3183, 0.8773], ["Si", 0.8609, 0.854, 0.945], ["Si", 0.0516, 0.8605, 0.8847], ["O", 0.3058, 0.4223, 0.8064], ["O", 0.2105, 0.974, 0.7164], ["Si", 0.4157, 0.7265, 0.822], ["Si", 0.1303, 0.2552, 0.6774], ["O", 0.7321, 0.1818, 0.8961], ["Ga", 0.376, 0.4984, 0.7646], ["Si", 0.7718, 0.3016, 0.7798], ["Ga", 0.9689, 0.5525, 0.9534], ["O", 0.0794, 0.725, 0.5194], ["O", 0.2448, 0.197, 0.6994], ["O", 0.0415, 0.8145, 0.4502], ["O", 0.4274, 0.028, 0.5205], ["Ga", 0.7885, 0.7293, 0.6355], ["O", 0.5132, 0.94, 0.6404], ["O", 0.8832, 0.9429, 0.7867], ["O", 0.906, 0.3432, 0.7695], ["O", 0.4842, 0.839, 0.8044], ["O", 0.3873, 0.9045, 0.4396], ["O", 0.5837, 0.6131, 0.9221], ["O", 0.9401, 0.5318, 0.8418], ["Ga", 0.2637, 0.0445, 0.5319], ["O", 0.2563, 0.8796, 0.5262], ["O", 0.3131, 0.7858, 0.8487], ["O", 0.6606, 0.024, 0.6899], ["O", 0.0638, 0.2503, 0.5325], ["O", 0.826, 0.7204, 0.8112], ["O", 0.7863, 0.1997, 0.4566], ["O", 0.0138, 0.2563, 0.7046], ["O", 0.7126, 0.344, 0.6184], ["O", 0.6044, 0.6051, 0.4298], ["Ga", 0.4101, 0.8903, 0.4939], ["Si", 0.8855, 0.3059, 0.4648], ["O", 0.892, 0.1036, 0.5151], ["Si", 0.0922, 0.7035, 0.4728], ["O", 0.2246, 0.1052, 0.5771], ["O", 0.5221, 0.4649, 0.621], ["O", 0.4779, 0.4339, 0.7317], ["Si", 0.1771, 0.2018, 0.9367], ["O", 0.4292, 0.0476, 0.7064], ["O", 0.3917, 0.515, 0.4952], ["O", 0.6499, 0.1479, 0.973], ["Si", 0.9203, 0.2275, 0.538], ["Si", 0.4664, 0.5945, 0.8959], ["O", 0.2862, 0.6597, 0.5422], ["O", 0.7352, 0.7839, 0.9374], ["O", 0.1983, 0.6002, 0.8681], ["O", 0.108, 0.8183, 0.6662], ["O", 0.2599, 0.5356, 0.7257], ["O", 0.0272, 0.4845, 0.9114], ["O", 0.6622, 0.4563, 0.6825], ["O", 0.2329, 0.1408, 0.823], ["Si", 0.144, 0.6235, 0.7399], ["Si", 0.0139, 0.2641, 0.7519], ["O", 0.0573, 0.2412, 0.9572], ["O", 0.9167, 0.423, 0.9881], ["O", 0.098, 0.6074, 0.9865], ["Ga", 0.1837, 0.5274, 0.8228], ["Si", 0.1229, 0.2243, 0.4894], ["Si", 0.1631, 0.0728, 0.6175], ["Si", 0.7819, 0.8462, 0.7953], ["Si", 0.4053, 0.3318, 0.9174], ["Si", 0.6139, 0.4714, 0.7259], ["O", 0.2711, 0.0339, 0.6468], ["O", 0.6003, 0.0984, 0.4259], ["O", 0.1551, 0.7824, 0.5911], ["O", 0.8752, 0.1195, 0.8376], ["Si", 0.4567, 0.0898, 0.8783], ["O", 0.938, 0.7585, 0.6181], ["O", 0.6861, 0.109, 0.6208], ["Si", 0.4682, 0.8251, 0.6639], ["Si", 0.2556, 0.7168, 0.8859], ["O", 0.1711, 0.387, 0.6666]]}, "structure_after_r2scan": {"lattice_angstrom": [[11.336, 0.0, 0.0], [0.0, 11.336, 0.0], [0.0, 0.0, 34.288]], "sites_fractional": [["Ga", 0.9849, 0.9308, 0.4252], ["Ga", 0.265, 0.2951, 0.4124], ["Ga", 0.98, 0.4987, 0.4156], ["Ga", 0.2933, 0.7769, 0.4162], ["Ga", 0.4859, 0.0015, 0.4079], ["Ga", 0.7132, 0.1871, 0.4049], ["Ga", 0.5064, 0.4942, 0.4056], ["Ga", 0.693, 0.7018, 0.4038], ["As", 0.1133, 0.383, 0.373], ["As", 0.3582, 0.1339, 0.3727], ["As", 0.1356, 0.8751, 0.3759], ["As", 0.3735, 0.6267, 0.3712], ["As", 0.6328, 0.3611, 0.3706], ["As", 0.8841, 0.1005, 0.3731], ["As", 0.6152, 0.871, 0.3702], ["As", 0.8706, 0.6287, 0.3727], ["Ga", 0.9933, 0.2424, 0.3324], ["Ga", 0.2461, 0.0032, 0.3307], ["Ga", 0.0031, 0.7529, 0.332], ["Ga", 0.2446, 0.5001, 0.331], ["Ga", 0.4967, 0.2479, 0.3308], ["Ga", 0.7513, 0.9969, 0.3303], ["Ga", 0.4959, 0.7464, 0.3287], ["Ga", 0.7507, 0.4955, 0.3306], ["As", 0.125, 0.125, 0.2893], ["As", 0.375, 0.375, 0.2893], ["As", 0.125, 0.625, 0.2893], ["As", 0.375, 0.875, 0.2893], ["As", 0.625, 0.125, 0.2893], ["As", 0.875, 0.375, 0.2893], ["As", 0.625, 0.625, 0.2893], ["As", 0.875, 0.875, 0.2893], ["Ga", 0.0, 0.0, 0.248], ["Ga", 0.25, 0.25, 0.248], ["Ga", 0.0, 0.5, 0.248], ["Ga", 0.25, 0.75, 0.248], ["Ga", 0.5, 0.0, 0.248], ["Ga", 0.75, 0.25, 0.248], ["Ga", 0.5, 0.5, 0.248], ["Ga", 0.75, 0.75, 0.248], ["As", 0.125, 0.375, 0.2066], ["As", 0.375, 0.125, 0.2066], ["As", 0.125, 0.875, 0.2066], ["As", 0.375, 0.625, 0.2066], ["As", 0.625, 0.375, 0.2066], ["As", 0.875, 0.125, 0.2066], ["As", 0.625, 0.875, 0.2066], ["As", 0.875, 0.625, 0.2066], ["Ga", 0.0, 0.25, 0.1653], ["Ga", 0.25, 0.0, 0.1653], ["Ga", 0.0, 0.75, 0.1653], ["Ga", 0.25, 0.5, 0.1653], ["Ga", 0.5, 0.25, 0.1653], ["Ga", 0.75, 0.0, 0.1653], ["Ga", 0.5, 0.75, 0.1653], ["Ga", 0.75, 0.5, 0.1653], ["As", 0.125, 0.125, 0.124], ["As", 0.375, 0.375, 0.124], ["As", 0.125, 0.625, 0.124], ["As", 0.375, 0.875, 0.124], ["As", 0.625, 0.125, 0.124], ["As", 0.875, 0.375, 0.124], ["As", 0.625, 0.625, 0.124], ["As", 0.875, 0.875, 0.124], ["Ga", 0.002, 0.001, 0.0806], ["Ga", 0.2605, 0.2429, 0.0832], ["Ga", 0.9985, 0.5014, 0.0842], ["Ga", 0.2469, 0.7546, 0.0821], ["Ga", 0.5012, 0.0022, 0.0826], ["Ga", 0.7498, 0.2516, 0.0825], ["Ga", 0.5026, 0.4974, 0.0819], ["Ga", 0.7466, 0.7538, 0.0837], ["As", 0.13, 0.3691, 0.0462], ["As", 0.3873, 0.1279, 0.0396], ["As", 0.1323, 0.8821, 0.0381], ["As", 0.3771, 0.626, 0.0397], ["As", 0.628, 0.3748, 0.039], ["As", 0.8802, 0.1374, 0.0403], ["As", 0.6312, 0.8831, 0.0403], ["As", 0.8749, 0.6327, 0.0457], ["Ga", 0.9911, 0.2821, 0.0011], ["Ga", 0.2776, 0.9928, 0.997], ["Ga", 0.9998, 0.752, 0.0023], ["Ga", 0.2092, 0.5298, 0.0109], ["Ga", 0.5271, 0.2344, 0.996], ["Ga", 0.7648, 0.0079, 0.9997], ["Ga", 0.4675, 0.7928, 0.0074], ["Ga", 0.7739, 0.4901, 0.0045], ["O", 0.8628, 0.2107, 0.5802], ["Ga", 0.39, 0.3542, 0.4802], ["O", 0.1832, 0.7472, 0.7358], ["O", 0.135, 0.1475, 0.8927], ["Si", 0.1963, 0.057, 0.8625], ["O", 0.1042, 0.9483, 0.8563], ["O", 0.9825, 0.743, 0.8595], ["O", 0.5461, 0.8228, 0.707], ["O", 0.1846, 0.0827, 0.4899], ["Si", 0.7211, 0.211, 0.5937], ["O", 0.7598, 0.7119, 0.6873], ["O", 0.7627, 0.9891, 0.9434], ["O", 0.4309, 0.2196, 0.8838], ["O", 0.2611, 0.307, 0.9292], ["Si", 0.6557, 0.975, 0.6421], ["O", 0.4794, 0.3156, 0.9543], ["O", 0.1027, 0.3769, 0.8443], ["Si", 0.6661, 0.087, 0.9286], ["O", 0.8716, 0.3226, 0.5104], ["O", 0.6693, 0.0247, 0.4983], ["O", 0.8687, 0.395, 0.4339], ["O", 0.7785, 0.6321, 0.8812], ["O", 0.9943, 0.1228, 0.7732], ["Si", 0.8801, 0.6501, 0.8486], ["O", 0.942, 0.7193, 0.9515], ["O", 0.6823, 0.9007, 0.8235], ["O", 0.1008, 0.1743, 0.6375], ["O", 0.3625, 0.6292, 0.7878], ["O", 0.6354, 0.2065, 0.5569], ["Si", 0.9873, 0.419, 0.8702], ["Si", 0.1927, 0.7517, 0.5471], ["O", 0.3962, 0.3852, 0.4262], ["Si", 0.058, 0.8192, 0.6221], ["O", 0.7343, 0.2964, 0.8263], ["O", 0.6165, 0.6027, 0.7369], ["O", 0.5038, 0.6918, 0.6438], ["Si", 0.5531, 0.9774, 0.7182], ["Si", 0.2934, 0.0551, 0.692], ["Si", 0.6618, 0.4566, 0.6341], ["O", 0.3228, 0.0126, 0.8808], ["O", 0.8541, 0.9585, 0.4537], ["O", 0.25, 0.687, 0.4658], ["O", 0.3351, 0.8067, 0.6786], ["O", 0.7302, 0.8672, 0.6266], ["O", 0.5434, 0.0349, 0.9114], ["Si", 0.8744, 0.0737, 0.7927], ["O", 0.3563, 0.6646, 0.9149], ["Ga", 0.56, 0.1287, 0.5183], ["O", 0.0974, 0.5809, 0.7824], ["Si", 0.1905, 0.5037, 0.6818], ["Si", 0.554, 0.9436, 0.8077], ["O", 0.2292, 0.3, 0.47], ["O", 0.4775, 0.2356, 0.4922], ["O", 0.2723, 0.5654, 0.6496], ["Si", 0.2067, 0.8308, 0.6987], ["Ga", 0.4225, 0.559, 0.6366], ["O", 0.7776, 0.5511, 0.9533], ["Si", 0.7146, 0.6418, 0.9229], ["O", 0.4613, 0.7298, 0.4962], ["O", 0.155, 0.7886, 0.9076], ["O", 0.712, 0.809, 0.7546], ["O", 0.3766, 0.8803, 0.9786], ["O", 0.1302, 0.3082, 0.7643], ["O", 0.0189, 0.2292, 0.4579], ["Si", 0.3567, 0.6352, 0.5002], ["O", 0.0634, 0.9606, 0.6122], ["Si", 0.8031, 0.221, 0.8603], ["Ga", 0.1966, 0.2774, 0.8109], ["O", 0.5649, 0.9976, 0.7638], ["O", 0.0748, 0.5741, 0.6991], ["O", 0.677, 0.3751, 0.7561], ["O", 0.7662, 0.1466, 0.7709], ["O", 0.4234, 0.4477, 0.8954], ["O", 0.9426, 0.9047, 0.911], ["Si", 0.7969, 0.0564, 0.4823], ["O", 0.7332, 0.5713, 0.6201], ["O", 0.0516, 0.5635, 0.4579], ["O", 0.881, 0.8852, 0.9902], ["O", 0.5055, 0.046, 0.8358], ["O", 0.237, 0.0914, 0.9589], ["O", 0.4891, 0.6331, 0.852], ["Si", 0.667, 0.7259, 0.7203], ["O", 0.9015, 0.3082, 0.8775], ["Si", 0.8548, 0.8478, 0.9441], ["Si", 0.0448, 0.8481, 0.8839], ["O", 0.2993, 0.4084, 0.8064], ["O", 0.212, 0.9629, 0.7162], ["Si", 0.4098, 0.7136, 0.822], ["Si", 0.126, 0.2414, 0.678], ["O", 0.7201, 0.1767, 0.8962], ["Ga", 0.3713, 0.4837, 0.7651], ["Si", 0.7644, 0.2902, 0.7796], ["Ga", 0.9637, 0.5482, 0.9534], ["O", 0.0836, 0.7112, 0.5194], ["O", 0.2435, 0.1862, 0.6991], ["O", 0.0439, 0.7978, 0.4495], ["O", 0.4309, 0.0151, 0.5216], ["Ga", 0.7895, 0.7174, 0.6348], ["O", 0.5143, 0.927, 0.6396], ["O", 0.8776, 0.9322, 0.7877], ["O", 0.8974, 0.3317, 0.7678], ["O", 0.478, 0.8247, 0.8032], ["O", 0.3889, 0.8966, 0.44], ["O", 0.5775, 0.6056, 0.9224], ["O", 0.9305, 0.5193, 0.841], ["Ga", 0.2672, 0.0328, 0.5325], ["O", 0.2585, 0.8677, 0.5267], ["O", 0.3071, 0.7737, 0.8483], ["O", 0.6602, 0.0103, 0.6897], ["O", 0.0669, 0.2373, 0.5324], ["O", 0.8193, 0.7077, 0.8105], ["O", 0.7902, 0.1877, 0.4566], ["O", 0.0099, 0.2375, 0.7051], ["O", 0.7127, 0.3324, 0.6181], ["O", 0.6043, 0.6007, 0.4294], ["Ga", 0.4123, 0.8789, 0.4945], ["Si", 0.8898, 0.2932, 0.4647], ["O", 0.8921, 0.092, 0.5158], ["Si", 0.0961, 0.6887, 0.4729], ["O", 0.225, 0.0971, 0.5768], ["O", 0.5218, 0.4535, 0.6202], ["O", 0.4719, 0.4282, 0.7298], ["Si", 0.1707, 0.1945, 0.9357], ["O", 0.4297, 0.0371, 0.7051], ["O", 0.3967, 0.5043, 0.495], ["O", 0.6442, 0.139, 0.9733], ["Si", 0.9234, 0.216, 0.5382], ["Si", 0.4614, 0.5846, 0.8959], ["O", 0.2909, 0.6481, 0.5421], ["O", 0.7291, 0.7777, 0.9364], ["O", 0.1938, 0.5877, 0.8679], ["O", 0.1089, 0.8079, 0.6662], ["O", 0.2542, 0.5211, 0.7264], ["O", 0.018, 0.4787, 0.9109], ["O", 0.6587, 0.4449, 0.6821], ["O", 0.2256, 0.1285, 0.823], ["Si", 0.1411, 0.613, 0.7402], ["Si", 0.0073, 0.2514, 0.7523], ["O", 0.0509, 0.2343, 0.9562], ["O", 0.9133, 0.4194, 0.9883], ["O", 0.0944, 0.6044, 0.9857], ["Ga", 0.1783, 0.5155, 0.8227], ["Si", 0.1267, 0.2119, 0.4894], ["Si", 0.164, 0.0617, 0.6171], ["Si", 0.7766, 0.8344, 0.7952], ["Si", 0.3984, 0.3213, 0.916], ["Si", 0.6096, 0.4611, 0.7254], ["O", 0.2721, 0.0232, 0.6463], ["O", 0.5975, 0.0993, 0.425], ["O", 0.1576, 0.7667, 0.5915], ["O", 0.8639, 0.1083, 0.8388], ["Si", 0.4491, 0.0783, 0.8782], ["O", 0.9392, 0.7482, 0.6179], ["O", 0.6883, 0.097, 0.6207], ["Si", 0.4677, 0.813, 0.6633], ["Si", 0.2497, 0.7051, 0.8856], ["O", 0.1611, 0.3751, 0.6675]]}, "definitions": "The barrier for holes is the channel's valence edge less the insulator's, and that for electrons is the insulator's conduction edge less the channel's. By our own rule, the glass's valence edge passes over one filled level for every 20 anions, which in oxides usually puts it 0.2 to 0.7 eV under the highest, and with nitrogen can put it further. Its conduction edge passes over up to as many empty levels that are spread over fewer than ten atoms.", "run_times": ["r²SCAN and HSE06 on the channel's crystal in our DFT code (8 atoms): 46 s on 16 vCPUs (Intel Xeon).", "melt, quench and vibrations of the glass with PET-MAD, 6 runs (116 atoms): 928 to 2,333 s each on 4 vCPUs (AMD EPYC, Intel Xeon).", "r²SCAN relaxation of the glass in our DFT code, 6 runs (116 atoms): 116 to 770 s each on 16 vCPUs (AMD EPYC, Intel Xeon).", "levels of the glass in our DFT code, once with HSE06 and twice with dielectric-dependent PBE0, 6 runs (116 atoms): 387 to 1,150 s each on 16 vCPUs (AMD EPYC, Intel Xeon).", "melt and quench of the insulator on the channel with PET-MAD, 10 runs (245 atoms): 546 to 1,340 s each on 16 vCPUs (AMD EPYC, Intel Xeon).", "r²SCAN relaxation of the stack in our DFT code, 10 runs (245 atoms): 225 to 753 s each on 16 vCPUs (AMD EPYC, Intel Xeon)."]}